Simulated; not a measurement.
{"material": "amorphous SiO₂/largely crystalline HfO₂ with an oxide layer of 75% Ho and 25% Ge", "family": "dipole layers between amorphous silica and largely crystalline hafnia", "design": {"dopant": "Ho", "codopant": "Ge", "share": 25}, "added_cations_1e14_per_cm2": {"Ge": 1.81, "Ho": 5.44}, "method": "Learned potentials made this structure. NEP89 quenched the two films, and PET-MAD relaxed them, and then, with every mass set to 25 u, melted the middle of the stack at 5000 K, held it at 3200 K for 4.5 ps, cooled it to 1400 K in 9 ps and then to 100 K, and relaxed it. r²SCAN in our DFT code at 500 eV (PAW, Γ point, dipole correction) then relaxed it for up to 12 steps, towards 0.12 eV/Å. Atoms tagged 0 stayed where the potentials put them, and those tagged 2 moved as one body. The undoped stacks' and crystalline oxides' values were calculated beforehand in our DFT code, with the same PAW files. A threshold shift is the vacuum step of a blank, which is the same stack with a layer of HfO₂, less this stack's. The learned potential is poor for open 4f shells, so it melted Y in place of Ho, and only the DFT relaxation tells the two apart. There Ho is trivalent, with its 4f electrons held in the core, so their levels are left out of the gap.", "check_against_measurements": "This method missed its check: for six elements, differences between mean shifts were 0.32 V off, where 0.25 was allowed and predicting no change gives 0.44. That supports a large change's direction, and not its size. The other quantities are unchecked. No measured shift was compared for Ge. No measured shift was compared for Ho.", "limits": "There is no silicon channel, gate metal or fixed charge, and the layer was put at the interface by hand. The potentials have no explicit long-range electrostatics. PET-MAD's energies favour large dipoles more than r²SCAN's do, so it probably exaggerates differences between layers. The slab's free faces can set its gap. The melt's height is fixed by an assumed volume for each oxide, which the added thickness mostly repeats.", "note": "This is one small glass. Its step scatters from glass to glass by 0.6 to 1.2 V, depending on the layer, so only the mean of many is a prediction. A state's shares are as our DFT code divides it among the atoms, and another division would give other shares.", "caution": "Some of these results are doubtful; see the notes after them.", "zero_of_the_shifts": "The blank only adds HfO₂ to HfO₂, which should shift nothing, yet its vacuum step lies 0.26 ± 0.05 V from that of the stack with no layer, for an unknown cause. So the zero of these shifts is unsure by about that much, and those from the blank were mostly more negative than the measured ones.", "threshold_shift_of_all_cells_V": {"mean": -0.332, "standard_error": 0.077, "cells": 127, "mean_from_the_stack_with_no_layer": -0.067}, "r2SCAN": {"vacuum_step_hafnia_less_silica_eV": -1.869, "slab_gap_eV": 3.731, "highest_filled_state_shares": {"O": 0.95, "Si": 0.01, "Hf": 0.02, "Ho": 0.02, "Ge": 0.0}, "lowest_empty_state_shares": {"O": 0.42, "Si": 0.0, "Hf": 0.58, "Ho": 0.0, "Ge": 0.0}, "threshold_shift_V": 0.779, "largest_force_left_eV_per_angstrom": 0.609, "dopants": {"Ge": {"effective_coordination_number": 3.96, "oxygen_bond_angstrom": 1.746, "share_of_its_oxygens_on_Si": 0.12, "share_of_its_oxygens_on_Hf": 0.88}, "Ho": {"effective_coordination_number": 5.26, "oxygen_bond_angstrom": 2.244, "share_of_its_oxygens_on_Si": 0.5, "share_of_its_oxygens_on_Hf": 0.58}}, "Si_O_Si_bridges": 40, "oxygens_on_one_Si": 16, "O_O_bonds": 0}, "structure_from_the_learned_potentials": {"cell_angstrom": [10.5, 10.5, 29.0], "elements": "O O O Si O O Si Si O O O O O O Si O O Si Si O O O Si O O Si Si Si Si O O O Si Si O O O O O O O O O Si O Si O O O O O O Si Si Si O Si O Si O Si O O Si O Si Si O O O O O O O Hf Hf O O O Hf O O O Hf O Hf Hf O O O O Hf O Hf O O Hf O Hf O Hf O O Hf O Hf O O O O O O Hf O O O O Hf Hf Hf O O O O O Hf O Hf O O O Hf Hf Hf O O Hf O Hf O O O O O O Ho Ho O O O Ho O Ge O O O O Ho Ge O Ho O O O Ho", "tags": "010101000100110001111001111100000010100001110011001100111000000011110011212111122111122221111111211112222122122221112211222111121211211221221121111111111111111111111", "positions_angstrom": [[1.491, 1.993, 8.67], [2.319, 4.233, 10.1], [9.067, 2.102, 5.164], [5.468, 7.473, 11.159], [9.126, 8.83, 7.322], [9.582, 3.72, 15.096], [10.117, 4.784, 8.046], [3.852, 3.66, 6.333], [1.049, 8.034, 7.389], [4.309, 8.236, 10.293], [8.272, 7.332, 5.322], [5.706, 0.946, 7.891], [7.33, 2.156, 9.572], [0.265, 10.202, 8.812], [5.2, 6.271, 6.948], [8.322, 10.027, 5.127], [3.523, 3.583, 7.893], [0.596, 1.012, 9.729], [2.77, 4.889, 16.369], [2.144, 7.95, 12.993], [8.282, 10.263, 12.039], [2.605, 4.09, 5.421], [10.39, 8.672, 8.324], [1.212, 0.55, 11.139], [10.031, 8.182, 12.315], [8.475, 2.769, 10.57], [6.868, 10.127, 11.203], [0.755, 7.14, 12.842], [1.323, 4.971, 5.796], [8.034, 4.657, 5.518], [4.728, 7.453, 5.942], [4.507, 6.543, 8.395], [7.152, 0.854, 8.642], [3.943, 8.838, 6.238], [2.22, 6.892, 9.517], [4.949, 4.838, 6.243], [10.463, 5.142, 9.579], [9.481, 3.463, 7.342], [6.614, 1.457, 5.445], [8.233, 0.871, 7.423], [0.058, 4.29, 5.056], [7.238, 10.043, 9.617], [3.64, 1.045, 12.593], [3.552, 7.694, 8.968], [1.112, 4.947, 7.424], [1.286, 8.006, 5.776], [9.838, 2.039, 10.099], [3.765, 1.968, 9.983], [4.82, 10.1, 5.811], [6.773, 6.34, 7.209], [8.214, 4.374, 10.462], [9.921, 7.813, 9.57], [9.26, 3.594, 5.725], [5.319, 1.043, 6.301], [2.749, 2.934, 9.155], [6.301, 8.735, 11.816], [4.471, 1.76, 11.42], [9.29, 6.03, 7.407], [9.034, 8.709, 5.697], [0.013, 8.662, 5.048], [8.076, 6.075, 6.325], [2.578, 8.879, 5.388], [1.52, 6.485, 5.299], [8.101, 0.973, 5.8], [4.797, 6.628, 12.383], [1.467, 5.606, 10.164], [9.214, 9.408, 13.043], [0.895, 6.028, 11.644], [3.565, 8.89, 7.817], [4.25, 2.17, 5.905], [4.741, 3.223, 12.045], [8.071, 2.614, 12.142], [7.067, 5.44, 23.246], [7.714, 2.361, 18.199], [4.355, 5.678, 23.346], [1.14, 9.399, 18.518], [2.83, 3.261, 16.169], [2.526, 0.914, 14.874], [5.235, 7.018, 18.925], [4.471, 1.775, 23.385], [8.379, 0.326, 23.388], [6.73, 10.111, 19.63], [6.015, 4.162, 19.854], [4.626, 8.864, 19.419], [6.307, 3.459, 14.191], [7.136, 7.368, 22.559], [1.572, 3.634, 21.776], [5.433, 7.39, 23.778], [0.152, 3.558, 23.365], [2.528, 0.715, 17.849], [1.059, 0.104, 20.042], [4.035, 5.489, 19.667], [2.797, 3.715, 20.032], [3.501, 10.359, 16.25], [8.46, 1.364, 20.991], [5.112, 0.908, 15.639], [9.729, 9.148, 23.181], [4.965, 9.669, 17.659], [7.197, 6.633, 17.427], [8.948, 3.988, 19.907], [9.525, 2.162, 19.307], [8.195, 8.126, 23.952], [8.482, 6.251, 21.414], [9.345, 5.177, 22.939], [5.862, 2.024, 21.952], [2.635, 2.663, 18.178], [2.885, 2.184, 22.303], [5.065, 5.465, 21.531], [9.398, 0.07, 18.303], [2.5, 5.09, 22.782], [3.149, 0.067, 23.545], [8.654, 9.081, 21.47], [6.557, 3.946, 21.797], [10.332, 7.929, 19.322], [3.594, 9.664, 21.157], [4.983, 2.321, 18.059], [10.428, 6.837, 23.425], [4.344, 9.004, 23.015], [9.273, 9.737, 16.078], [8.489, 9.083, 19.359], [4.802, 3.725, 23.86], [5.663, 0.085, 23.505], [8.19, 3.365, 22.844], [3.463, 5.523, 15.051], [2.692, 6.631, 20.444], [10.012, 5.421, 15.763], [8.276, 8.75, 14.251], [9.556, 1.87, 22.722], [0.224, 6.462, 14.179], [0.377, 0.42, 23.332], [7.802, 7.137, 19.27], [9.459, 5.912, 19.63], [6.999, 0.185, 21.879], [3.914, 7.193, 14.132], [9.097, 5.71, 17.661], [3.048, 7.418, 23.241], [1.858, 0.288, 21.812], [7.88, 8.743, 17.221], [1.464, 6.895, 22.034], [5.969, 8.839, 21.612], [0.355, 2.138, 21.17], [0.296, 5.302, 21.268], [1.006, 8.864, 22.148], [8.15, 0.8, 15.804], [2.857, 8.57, 18.582], [8.714, 6.497, 10.665], [4.218, 2.436, 14.393], [10.181, 10.292, 13.974], [0.668, 2.761, 18.379], [6.514, 6.499, 10.451], [6.536, 0.584, 17.379], [8.203, 6.492, 15.594], [7.398, 7.165, 14.208], [1.293, 5.441, 16.613], [7.81, 6.233, 12.825], [5.824, 7.334, 14.898], [6.425, 4.831, 17.266], [6.493, 4.441, 12.182], [6.313, 3.436, 18.292], [3.402, 8.758, 15.119], [8.147, 2.408, 14.322], [0.624, 9.371, 16.574], [3.524, 4.946, 17.809], [5.83, 0.833, 11.37], [1.898, 10.354, 13.099]]}, "structure_after_r2SCAN": {"cell_angstrom": [10.5, 10.5, 29.0], "elements": "O O O Si O O Si Si O O O O O O Si O O Si Si O O O Si O O Si Si Si Si O O O Si Si O O O O O O O O O Si O Si O O O O O O Si Si Si O Si O Si O Si O O Si O Si Si O O O O O O O Hf Hf O O O Hf O O O Hf O Hf Hf O O O O Hf O Hf O O Hf O Hf O Hf O O Hf O Hf O O O O O O Hf O O O O Hf Hf Hf O O O O O Hf O Hf O O O Hf Hf Hf O O Hf O Hf O O O O O O Ho Ho O O O Ho O Ge O O O O Ho Ge O Ho O O O Ho", "tags": "010101000100110001111001111100000010100001110011001100111000000011110011212111122111122221111111211112222122122221112211222111121211211221221121111111111111111111111", "positions_angstrom": [[1.491, 1.993, 8.67], [2.334, 4.23, 10.105], [9.067, 2.102, 5.164], [5.587, 7.49, 11.068], [9.126, 8.83, 7.322], [9.676, 3.978, 14.959], [10.117, 4.784, 8.046], [3.852, 3.66, 6.333], [1.049, 8.034, 7.389], [4.396, 8.253, 10.254], [8.272, 7.332, 5.322], [5.706, 0.946, 7.891], [7.366, 2.125, 9.603], [0.263, 10.196, 8.845], [5.2, 6.271, 6.948], [8.322, 10.027, 5.127], [3.523, 3.583, 7.893], [0.634, 0.999, 9.762], [2.948, 5.221, 16.292], [2.265, 8.06, 12.816], [8.359, 10.333, 11.86], [2.605, 4.09, 5.421], [10.39, 8.672, 8.324], [1.294, 0.55, 11.155], [10.148, 8.298, 12.199], [8.508, 2.764, 10.592], [6.896, 10.139, 11.147], [0.865, 7.272, 12.731], [1.323, 4.971, 5.796], [8.034, 4.657, 5.518], [4.728, 7.453, 5.942], [4.507, 6.543, 8.395], [7.152, 0.854, 8.642], [3.943, 8.838, 6.238], [2.252, 6.908, 9.531], [4.949, 4.838, 6.243], [10.488, 5.135, 9.577], [9.481, 3.463, 7.342], [6.614, 1.457, 5.445], [8.233, 0.871, 7.423], [0.058, 4.29, 5.056], [7.199, 10.007, 9.557], [3.695, 1.224, 12.582], [3.573, 7.708, 8.968], [1.112, 4.947, 7.424], [1.286, 8.006, 5.776], [9.877, 2.032, 10.146], [3.793, 1.982, 9.951], [4.82, 10.1, 5.811], [6.773, 6.34, 7.209], [8.245, 4.368, 10.445], [9.957, 7.787, 9.552], [9.26, 3.594, 5.725], [5.319, 1.043, 6.301], [2.75, 2.933, 9.147], [6.356, 8.754, 11.807], [4.542, 1.826, 11.366], [9.29, 6.03, 7.407], [9.034, 8.709, 5.697], [0.013, 8.662, 5.048], [8.076, 6.075, 6.325], [2.578, 8.879, 5.388], [1.52, 6.485, 5.299], [8.101, 0.973, 5.8], [4.934, 6.572, 12.255], [1.494, 5.61, 10.147], [9.354, 9.562, 12.856], [0.92, 6.061, 11.623], [3.565, 8.89, 7.817], [4.25, 2.17, 5.905], [4.895, 3.29, 11.933], [8.094, 2.663, 12.165], [7.669, 5.806, 23.083], [8.124, 2.709, 18.014], [4.957, 6.043, 23.183], [1.342, 9.837, 18.236], [3.14, 3.6, 16.039], [2.731, 1.134, 14.898], [5.627, 7.281, 18.61], [5.074, 2.14, 23.223], [8.981, 0.691, 23.225], [7.403, 10.712, 19.542], [6.424, 4.449, 19.685], [4.477, 8.891, 19.176], [6.377, 3.715, 14.134], [7.739, 7.733, 22.397], [2.175, 3.999, 21.614], [6.036, 7.756, 23.616], [0.755, 3.923, 23.202], [2.837, 1.031, 17.645], [1.766, 0.336, 19.87], [4.597, 5.698, 19.483], [3.343, 4.042, 19.88], [3.787, 10.493, 16.133], [9.074, 1.756, 20.877], [5.371, 1.12, 15.552], [10.332, 9.513, 23.018], [5.242, 9.963, 17.695], [7.455, 6.968, 17.422], [9.302, 4.342, 19.911], [9.879, 2.558, 19.175], [8.798, 8.491, 23.79], [9.084, 6.616, 21.252], [9.947, 5.542, 22.777], [6.464, 2.389, 21.79], [3.032, 2.946, 18.018], [3.488, 2.549, 22.141], [5.667, 5.83, 21.368], [9.904, 0.385, 18.245], [3.103, 5.455, 22.62], [3.752, 0.432, 23.382], [9.256, 9.446, 21.308], [7.159, 4.311, 21.635], [10.75, 8.251, 19.108], [4.122, 9.93, 20.984], [5.356, 2.63, 17.922], [11.03, 7.202, 23.263], [4.947, 9.37, 22.852], [9.461, 9.956, 15.817], [8.859, 9.418, 19.225], [5.404, 4.09, 23.698], [6.265, 0.45, 23.343], [8.792, 3.73, 22.681], [3.527, 5.973, 14.998], [3.432, 7.141, 20.222], [10.15, 5.648, 15.677], [8.42, 8.948, 14.096], [10.158, 2.235, 22.56], [0.365, 6.691, 14.125], [0.979, 0.785, 23.17], [8.193, 7.459, 19.22], [9.934, 6.29, 19.457], [7.601, 0.55, 21.717], [4.086, 7.459, 13.92], [9.322, 5.95, 17.583], [3.65, 7.783, 23.078], [2.461, 0.653, 21.649], [8.161, 9.064, 17.156], [2.067, 7.26, 21.871], [6.572, 9.204, 21.45], [0.996, 2.454, 21.024], [0.917, 5.679, 21.047], [1.609, 9.229, 21.986], [8.366, 1.046, 15.752], [2.99, 8.773, 17.927], [8.839, 6.467, 10.679], [4.365, 2.59, 14.31], [10.302, 10.483, 13.772], [1.086, 3.123, 18.337], [6.678, 6.574, 10.359], [6.794, 0.863, 17.366], [8.38, 6.796, 15.536], [7.546, 7.358, 14.115], [1.424, 5.608, 16.571], [7.936, 6.328, 12.792], [5.955, 7.618, 14.71], [6.692, 5.148, 17.105], [6.557, 4.572, 12.11], [6.703, 3.742, 18.102], [3.611, 9.162, 14.671], [8.194, 2.666, 14.316], [0.827, 9.71, 16.266], [3.761, 5.314, 17.691], [5.841, 0.82, 11.346], [2.086, 10.458, 13.177]]}, "notes_on_the_results": {"known_limit": "Where our DFT code holds a lanthanide's 4f shell in the core, it uses pslibrary's PAW files with an added f projector. That projector was set by agreement with VASP, so a repeat in VASP isn't wholly independent. "}, "run_times": ["melt and quench of 2 cells with the learned potential PET-MAD, 64 runs (165 atoms): 2,125 to 6,753 s each on 4 vCPUs (AMD EPYC, Intel Xeon).", "r²SCAN relaxation in our DFT code, 128 runs (165 atoms): 125 to 867 s each on 16 vCPUs (AMD EPYC, Intel Xeon).", "HSE06 single point in our DFT code, 4 runs (165 atoms): 452 to 1,089 s each on 16 vCPUs (AMD EPYC, Intel Xeon)."]}